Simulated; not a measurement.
{"material": "amorphous Si₅₈N₂₉C₈H₅ at 2.353 g/cm³", "nominal_atomic_percent": {"C": 8.0, "H": 5.0, "N": 29.0, "Si": 58.0}, "how_its_cells_were_made": "Learned potentials (NEPs) cooled 6 melts of about 100 atoms (starting temperature 3200 to 3900 K) at 7.1 to 31 K/ps, at the stated density. Of several coolings of each, the amorphous one of lowest energy was annealed by the learned potential PET-MAD. The amorphous ones were 1 from NEP89 and 5 from the NEP fitted to PBEsol. VASP, in r²SCAN+rVV10 without spin, then relaxed each glass's atoms at 0 K. Springs hindered gas molecules from forming while it was hot. The density is an input. So fast a quench leaves far more dangling bonds than a real film has, and the composition may really crystallise or unmix.", "cell": "Number 4 of 6. One cell's values scatter about the glass's.", "atoms_in_the_cell": {"C": 8, "H": 5, "N": 29, "Si": 58}, "structure": {"method": "A learned potential's quench, last relaxed in r²SCAN+rVV10 by our DFT code.", "cubic_cell_side_angstrom": 11.466, "positions_angstrom": {"C": [[10.56, 2.67, 7.24], [7.87, 5.91, 11.31], [1.55, 8.81, 1.73], [0.88, 3.26, 4.46], [4.59, 3.17, 10.3], [2.13, 7.04, 7.99], [0.62, 11.08, 11.03], [8.1, 7.05, 0.2]], "H": [[6.32, 5.79, 4.54], [4.66, 6.3, 1.94], [3.59, 6.75, 3.42], [4.13, 5.04, 7.98], [1.67, 10.1, 4.12]], "N": [[7.74, 2.2, 6.23], [2.39, 0.37, 1.73], [6.51, 3.93, 8.23], [8.93, 4.17, 9.38], [2.16, 2.18, 10.32], [8.42, 8.11, 2.77], [4.38, 7.0, 5.87], [1.58, 4.24, 6.79], [0.26, 4.79, 9.24], [10.89, 8.75, 3.78], [7.31, 6.56, 8.31], [8.83, 4.83, 6.7], [3.24, 7.85, 10.76], [9.57, 3.32, 4.43], [11.26, 6.44, 6.86], [10.2, 9.05, 0.48], [10.72, 6.75, 1.78], [5.17, 5.9, 10.06], [10.83, 2.03, 9.78], [1.01, 2.04, 3.57], [4.03, 6.65, 1.24], [2.49, 5.07, 10.9], [1.71, 1.28, 6.39], [0.31, 2.2, 0.92], [1.72, 7.68, 4.94], [10.09, 6.02, 4.36], [9.54, 3.93, 0.68], [3.1, 3.0, 1.44], [0.62, 7.21, 10.74]], "Si": [[0.95, 7.73, 6.55], [6.21, 2.69, 11.21], [9.16, 3.22, 6.11], [7.14, 0.99, 9.78], [10.39, 10.16, 4.76], [10.81, 5.03, 1.34], [3.69, 1.67, 9.55], [5.13, 1.88, 4.03], [6.25, 10.13, 9.6], [1.17, 8.77, 3.65], [6.76, 2.23, 7.72], [9.7, 6.22, 6.09], [9.96, 2.31, 1.2], [8.59, 8.57, 1.05], [6.08, 7.11, 5.22], [0.77, 5.47, 10.8], [4.51, 1.66, 7.33], [10.32, 10.41, 10.83], [6.96, 8.77, 3.63], [1.17, 0.08, 7.58], [2.99, 3.46, 11.21], [9.29, 1.92, 3.41], [9.76, 10.33, 8.47], [7.91, 4.94, 8.18], [4.02, 6.92, 7.56], [0.07, 7.94, 0.77], [11.38, 9.77, 6.84], [7.37, 1.21, 4.77], [0.94, 5.49, 7.8], [10.78, 4.41, 3.8], [0.64, 1.51, 10.81], [4.76, 2.25, 1.71], [10.51, 3.55, 8.98], [1.86, 8.01, 9.72], [8.24, 4.17, 11.01], [7.95, 10.4, 5.15], [3.8, 6.24, 11.07], [0.75, 2.76, 6.32], [7.1, 10.2, 0.39], [1.74, 1.99, 1.97], [7.66, 9.79, 7.5], [5.31, 9.67, 1.9], [3.41, 8.27, 1.03], [10.66, 1.07, 8.28], [5.1, 4.45, 9.1], [1.09, 10.74, 1.44], [3.31, 0.9, 5.55], [11.26, 0.56, 3.46], [4.43, 3.31, 5.65], [4.06, 0.08, 1.24], [3.05, 6.58, 4.77], [4.1, 10.97, 10.32], [7.75, 7.52, 6.88], [2.37, 4.32, 5.2], [9.97, 7.38, 3.25], [5.9, 7.29, 9.17], [1.85, 10.42, 9.68], [8.73, 0.55, 11.47]]}}, "density": {"method": "It's an input.", "g_per_cm3": 2.35}, "pressure": {"method": "The static pressure at that density, in r²SCAN+rVV10 by our DFT code.", "known_error": "It was within 1.5 GPa of VASP's in 19 films. It depends on the quench, and isn't a prediction of a deposited film's stress.", "gpa": -5.4}, "thermal_conductivity": {"method": "Calculated by the harmonic theory of Allen and Feldman, in r²SCAN+rVV10 without spin, by our plane-wave PAW DFT code. That relaxed the cell's atoms again at its volume, to 0.003 eV/Å, and found its force constants by perturbation theory, at 500 eV and the k-point (¼, ¼, ¼). They were interpolated to 4×4×4 wavevectors, with the long-ranged forces of the Born charges. A mode's diffusivity sums its couplings to the others by the heat flux, and we gave that sum's delta function a Gaussian's standard deviation of 1.4 meV, which is four spacings of the lower half of the modes. The modes have Bose–Einstein statistics, and the structure is frozen at every temperature. Anharmonicity, the long free paths of sound waves, any electrons' heat and a film's interfaces are left out.", "known_error": "It failed its check, and can read far too low. For 17 films of silicon nitride, silicon and carbon at room temperature, it gave a median 0.7 of the measured value, and 0.4 to 1.0 for eight in ten. It told them apart no better than one constant does. Hydrogenated silicon came out at a third of the measured value, and a bulk diamond-like carbon at under a tenth. Three carbon films read 0.8 to 1.5 at room temperature, and 0.4 to 0.9 at 100 K.", "cautions": ["Some of these results are doubtful; see the notes after them."], "at_300_k_w_per_m_k": 0.853, "along_x_y_and_z_at_300_k_w_per_m_k": [0.875, 0.792, 0.893], "by_temperature_w_per_m_k": {"100 K": 0.413, "150 K": 0.597, "200 K": 0.718, "250 K": 0.798, "300 K": 0.853, "400 K": 0.922, "500 K": 0.96, "600 K": 0.983}, "notes_on_the_results": {"cautions": ["In this cell, halving or doubling the Gaussian changes the value at 100 K by 16%."]}}, "dielectric_response": {"method": "Perturbation theory in r²SCAN+rVV10 by our DFT code, on a shifted 2×2×2 mesh, with the ions' part from the harmonic modes at Γ. One soft mode can dominate that part in a cell.", "known_error": "These weren't checked against measurements, and defect levels in a quenched cell's gap can inflate them. In 16 cells the electronic constant was a median 7% above that of a method in VASP, and the static one 11%.", "electronic_dielectric_constant": 8.09, "static_dielectric_constant": 11.6, "mean_born_charges_e": {"C": -2.06, "H": -0.48, "N": -2.99, "Si": 1.82}}, "run_times": ["r²SCAN+rVV10 relaxation, perturbation theory with a field and Allen–Feldman sums in our DFT code (100 atoms): 663 s on 16 vCPUs (AMD EPYC)."]}